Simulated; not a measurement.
{"formula": "Ir4PdB4", "space_group": "P-1", "property": "relaxed structure and formation energy", "method": {"name": "r²SCAN", "program": "our DFT code", "known_error": "On alloys and other crystals with few anions or none in our tests, it missed measured formation enthalpies by 0.05 eV per atom and volumes by 1.5% on average. Its competing phases and elements may have used any of our builds. Put on one zero, their energies agreed within 0.13 meV per atom in nine of ten, but about one magnetic run in fifty ended in another state."}, "notes": ["A learned potential took the relaxation's first steps, and DFT finished it. No distortion of lower symmetry was looked for, except any that an order of spins or orbitals brings, so the crystal may be unstable against one.", "The values with spin–orbit coupling rest on a further run, with no atom moved. All the others leave it out. In our tests on six compounds, our DFT code and VASP differed by 0.01 eV per atom on average in the coupling's effect on the formation energy.", "The hull is built from a list of measured and predicted phases of these elements, in the same method. Most of those were relaxed by a learned potential and then loosely by DFT, which in a few left the potential's cell as it was.", "In our tests the cohesive energies of 22 transition metals missed by 0.4 eV per atom on average, and a compound carries its elements' errors in proportion.", "The states at the Fermi level are averaged over about 0.1 eV.", "A label such as Ir1 counts that element's sites, in the structure's order.", "The formation energy is relative to fcc Ir, fcc Pd (ferromagnetic in r²SCAN, unlike the real metal; the moments lower that metal by about 10 meV per Pd atom) and α-rhombohedral B.", "Our list of phases has no other structure of this formula, so none was compared."], "values": {"formation_energy_eV_per_atom": -0.244, "energy_above_hull_meV_per_atom": 31, "cohesive_energy_eV_per_atom": 6.62, "band_gap_eV": 0.0, "states_at_fermi_level_per_eV_per_atom": 0.33, "unenhanced_sommerfeld_coefficient_mJ_per_K2_per_mol_of_atoms": 0.79, "density_g_per_cm3": 13.3, "volume_Å3_per_atom": 12.75, "magnetic_order": "none", "formation_energy_with_spin_orbit_eV_per_atom": -0.224, "band_gap_with_spin_orbit_eV": 0.0, "states_at_fermi_level_with_spin_orbit_per_eV_per_atom": 0.34, "dimensions_of_bonding": 3, "is_polar": false, "nearest_neighbours_Å": {"B–B": 1.84, "Ir–B": 2.02, "Pd–B": 2.28}, "neighbours": {"Ir1": "4 B at 2.02 to 2.16 Å, 5 Ir at 2.73 to 3.00 Å and 1 Pd at 2.74 Å", "Ir2": "5 B at 2.05 to 2.31 Å, 5 Ir at 2.77 to 3.00 Å and 1 Pd at 2.91 Å", "Pd": "4 B (2 at 2.28 and 2 at 2.38 Å) and 4 Ir (2 at 2.74 and 2 at 2.91 Å) [PdB₄ square, angles 86 to 94°]", "B1": "1 B at 1.84 Å, 4 Ir at 2.02 to 2.21 Å and 1 Pd at 2.38 Å", "B2": "5 Ir at 2.05 to 2.31 Å and 1 Pd at 2.28 Å"}, "shortest_distances_of_other_pairs_Å": {"Pd–Pd": 3.97}, "lowest_mixture_of_other_formulas": [{"formula": "IrB", "space_group": "Cmcm", "share_of_atoms": 0.667, "formation_energy_eV_per_atom": -0.26, "structure_is_by_analogy": true}, {"formula": "IrPdB", "space_group": "Fdd2", "share_of_atoms": 0.333, "formation_energy_eV_per_atom": -0.306, "structure_is_from": "the Materials Project"}], "energy_above_that_mixture_meV_per_atom": 31}, "structure": {"cell": {"a": 3.971, "b": 5.599, "c": 5.637, "alpha": 94.36, "beta": 104.84, "gamma": 106.41}, "sites": [["Ir", "2i", 0.1619, 0.4481, 0.8244], ["Ir", "2i", 0.4596, 0.2426, 0.499], ["Pd", "1a", 0, 0, 0], ["B", "2i", 0.0591, 0.8872, 0.4033], ["B", "2i", 0.2831, 0.4054, 0.1973]], "relaxed_in": "r²SCAN", "before_relaxation": {"source": "a calculated one from the Alexandria database", "space_group": "P-1", "cell": {"a": 3.995, "b": 5.634, "c": 5.676, "alpha": 94.41, "beta": 104.68, "gamma": 106.35}, "sites": [["Ir", "2i", 0.1631, 0.45, 0.8239], ["Ir", "2i", 0.4614, 0.2429, 0.4997], ["Pd", "1a", 0, 0, 0], ["B", "2i", 0.0572, 0.888, 0.4027], ["B", "2i", 0.2821, 0.4045, 0.1971]]}}, "notes_on_the_results": {"notes": ["No lower state came from starting with parallel spins."]}, "run_times": {"relaxation_and_ground_state": ["The learned potential PET-MAD, first guess at the structure, which DFT may not use (9 atoms): 11 s on 4 vCPUs (AMD EPYC).", "Our DFT code, r²SCAN single point, 2 runs (9 atoms): 14 s (300 k-points, light settings) and 17 s (90 k-points, spin-polarised) on 4 vCPUs (AMD EPYC).", "Our DFT code, r²SCAN single point, 3 runs (9 atoms): from 6 s (300 k-points, spin-polarised, light settings) to 18 s (832 k-points) on 16 vCPUs (AMD EPYC), summing to 34 s.", "Our DFT code, r²SCAN relaxation (9 atoms, 400 k-points, 6 steps): 16 s on 16 vCPUs (AMD EPYC).", "Our DFT code, r²SCAN single point with band energies (9 atoms, 432 k-points, bands at 1,085 k-points): 20 s on 16 vCPUs (AMD EPYC).", "Our DFT code, r²SCAN single point with density of states (9 atoms, 200 k-points, 1,600-point k-mesh for the density of states): 12 s on 16 vCPUs (AMD EPYC).", "Our DFT code, r²SCAN+SOC single point with density of states (9 atoms, 200 k-points, 1,600-point k-mesh for the density of states): 57 s on 16 vCPUs (AMD EPYC).", "Together these used 40 vCPU-minutes."]}}